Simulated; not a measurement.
{"formula": "InZr4S8", "space_group": "R-3m", "property": "electric field gradients and quadrupole couplings", "method": {"name": "r²SCAN+rVV10", "program": "dft", "known_error": "In our tests on 74 crystals, 83 quadrupole couplings of various elements lay typically 10% from the measured ones, and within 25% four times in five, though small ones can be far off."}, "notes": ["The gradients are for atoms at rest. Vzz is the tensor's principal value of largest size. A coupling is the size of eQVzz/h, for the isotope's tabulated quadrupole moment Q (Stone, IAEA, INDC(NDS)-0833, 2021). A site's number counts its element's sites in the structure's order.", "Spin–orbit coupling is left out, which can move the gradients at and beside In. In our tests it moved some heavy elements' by next to nothing, and Bi's in Bi₂Se₃ by over half."], "values": {"sites": {"In": {"Vzz_1e21_V_per_m2": -2.97, "asymmetry": 0.0, "Vzz_axis": "along c", "isotope": "115In", "quadrupole_coupling_size_MHz": 55.4, "highest_NQR_line_MHz": 9.23}, "Zr1": {"Vzz_1e21_V_per_m2": -0.74, "asymmetry": 0.0, "isotope": "91Zr", "quadrupole_coupling_size_MHz": 3.13, "highest_NQR_line_MHz": 0.94}, "Zr2": {"Vzz_1e21_V_per_m2": -2.29, "asymmetry": 0.26, "isotope": "91Zr", "quadrupole_coupling_size_MHz": 9.74, "highest_NQR_line_MHz": 2.89}, "S1": {"Vzz_1e21_V_per_m2": 0.16, "asymmetry": 0.0, "isotope": "33S", "quadrupole_coupling_size_MHz": 0.264, "highest_NQR_line_MHz": 0.132}, "S2": {"Vzz_1e21_V_per_m2": 3.33, "asymmetry": 0.06, "isotope": "33S", "quadrupole_coupling_size_MHz": 5.58, "highest_NQR_line_MHz": 2.79}}}, "structure": {"cell": {"a": 7.27, "c": 21.219}, "sites": [["In", "3a", 0, 0, 0], ["Zr", "3b", 0, 0, 0.5], ["Zr", "9d", 0.5, 0, 0.5], ["S", "6c", 0, 0, 0.2359], ["S", "18h", 0.1671, 0.8329, 0.5709]], "relaxed_in": "r²SCAN+rVV10", "starting_structure": "a calculated one from the Alexandria database"}, "ground_state": {"method": "r²SCAN+rVV10", "program": "dft", "energy_above_hull_meV_per_atom": 26, "magnetic_order": "none"}, "notes_on_the_results": {"notes": ["By Löwdin's projections, In's p orbital along the axis of Vzz holds 0.40 electrons, and the two across it 0.33 each on average. These counts move charge from anions to cations, so they compare only between sites with like neighbours, and to about 0.03 electron. In our tests an imbalance of under 0.2 electron followed the gradient poorly.", "At Zr1, Zr2, S1 and S2, a coarser mesh of k-points may change the gradient by up to a quarter, or by 0.04 × 10²¹ V/m² where it is small."]}, "run_times": {"this_property": ["r²SCAN+rVV10 single point with electric field gradients, 2 runs (13 atoms): 7 s (320 k-points) and 17 s (675 k-points) on 16 vCPUs (AMD EPYC).", "r²SCAN+rVV10 single point (13 atoms, 320 k-points): 16 s on 16 vCPUs (AMD EPYC).", "Together these used 11 vCPU-minutes."]}}